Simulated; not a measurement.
{"series": "on bare wurtzite ZnO(10-10): a precursor of Si dissociates at its bond to Cl", "what_changes": "the rest of the precursor", "about": "These values are gathered from the members' own records, and the series may have further members that aren't given here. A pair of members is compared in the methods that have both. The methods disagree on it if two put it in opposite orders, each by more than any stated margin, and it's otherwise too close to tell if one is within that margin. Signs are counted likewise. A percentage is null where the mean size is within the margin. Agreement between methods doesn't show that they're right.", "quantities": [{"quantity": "the adsorption energy, in eV", "methods_and_checks": ["Plane-wave PAW DFT on slabs in VASP 6.6.1, with no zero-point terms. A learned potential proposed the structures, r²SCAN+rVV10 converged them, and any other method is a single point on those. This sort of step missed our check against measurements. Against 2 measured activation energies of water's and methanol's sticking on Si(001), with zero-point terms added, r²SCAN+rVV10 was off by 0.45 eV on average (123% of their mean size), and too low in each. On the same structures the error was 0.27 eV (74%) in HSE06-D3(BJ), 0.33 eV (92%) in rev-vdW-DF2, 0.15 eV (40%) in RPBE. An apparent activation energy of sticking is only a rough measure of the saddle's energy from the gas. No precursor was checked. These checks, and any counts of repeated searches, are from calculations in our DFT code, another code. On our DFT code's structures for 81 cases, VASP's barriers and energies differed from that code's by a mean 0.016 eV in r²SCAN+rVV10 (1.4% of their mean size), by 0.009 eV or less in HSE06-D3(BJ) and RPBE (under 1%), and by 0.031 eV in rev-vdW-DF2 (3%). In the 38 quickest of 64 cases that were repeated whole, r²SCAN+rVV10's values differed by a median 0.013 eV (1%). But three of those searches ended with another path or site, and had values up to fourfold, or 1.5 eV, apart. RPBE has no dispersion term, so can put a state that dispersion binds, as it does a large adsorbed molecule, far too high. The methods' agreement is therefore also counted without it."], "members": [{"member": "SiCl₄", "r²SCAN+rVV10": -0.74, "HSE06-D3(BJ)": -0.8, "rev-vdW-DF2": -0.57, "RPBE": 0.33}, {"member": "SiH₂Cl₂", "note": "Its own record lists a doubt. In its adsorbed state a bond of the surface's own has already changed. In its adsorbed state a bond of the gas is already over 20% longer.", "r²SCAN+rVV10": -2.72, "HSE06-D3(BJ)": -2.89, "rev-vdW-DF2": -2.41, "RPBE": -1.56}], "agreement": {"margin": 0.03, "all methods but RPBE": {"on_each_member's_sign": {"agree": 2, "disagree": 0}, "on_each_pair's_order": {"agree": 1, "disagree": 0}}, "all methods": {"on_each_member's_sign": {"agree": 1, "disagree": 1}, "on_each_pair's_order": {"agree": 1, "disagree": 0}}, "HSE06-D3(BJ) against r²SCAN+rVV10": {"on_each_member's_sign": {"agree": 2, "disagree": 0}, "on_each_pair's_order": {"agree": 1, "disagree": 0}, "mean_difference": -0.115, "mean_absolute_difference_as_percent_of_the_mean_size": 6.6, "mean_absolute_difference_in_changes_between_members_as_percent_of_their_mean_size": 5.6}, "rev-vdW-DF2 against r²SCAN+rVV10": {"on_each_member's_sign": {"agree": 2, "disagree": 0}, "on_each_pair's_order": {"agree": 1, "disagree": 0}, "mean_difference": 0.24, "mean_absolute_difference_as_percent_of_the_mean_size": 13.9, "mean_absolute_difference_in_changes_between_members_as_percent_of_their_mean_size": 7.1}, "RPBE against r²SCAN+rVV10": {"on_each_member's_sign": {"agree": 1, "disagree": 1}, "on_each_pair's_order": {"agree": 1, "disagree": 0}, "mean_difference": 1.12, "mean_absolute_difference_as_percent_of_the_mean_size": 64.5, "mean_absolute_difference_in_changes_between_members_as_percent_of_their_mean_size": 4.5}}}, {"quantity": "the reaction energy, in eV", "methods_and_checks": ["Plane-wave PAW DFT on slabs in VASP 6.6.1, with no zero-point terms. A learned potential proposed the structures, r²SCAN+rVV10 converged them, and any other method is a single point on those. This sort of step missed our check against measurements. Against 2 measured activation energies of water's and methanol's sticking on Si(001), with zero-point terms added, r²SCAN+rVV10 was off by 0.45 eV on average (123% of their mean size), and too low in each. On the same structures the error was 0.27 eV (74%) in HSE06-D3(BJ), 0.33 eV (92%) in rev-vdW-DF2, 0.15 eV (40%) in RPBE. An apparent activation energy of sticking is only a rough measure of the saddle's energy from the gas. No precursor was checked. These checks, and any counts of repeated searches, are from calculations in our DFT code, another code. On our DFT code's structures for 81 cases, VASP's barriers and energies differed from that code's by a mean 0.016 eV in r²SCAN+rVV10 (1.4% of their mean size), by 0.009 eV or less in HSE06-D3(BJ) and RPBE (under 1%), and by 0.031 eV in rev-vdW-DF2 (3%). In the 38 quickest of 64 cases that were repeated whole, r²SCAN+rVV10's values differed by a median 0.013 eV (1%). But three of those searches ended with another path or site, and had values up to fourfold, or 1.5 eV, apart. RPBE has no dispersion term, so can put a state that dispersion binds, as it does a large adsorbed molecule, far too high. The methods' agreement is therefore also counted without it."], "members": [{"member": "SiCl₄", "r²SCAN+rVV10": -2.76, "HSE06-D3(BJ)": -2.92, "rev-vdW-DF2": -2.38, "RPBE": -1.28}, {"member": "SiH₂Cl₂", "note": "Its own record lists a doubt. In its adsorbed state a bond of the gas is already over 20% longer.", "r²SCAN+rVV10": -2.72, "HSE06-D3(BJ)": -2.81, "rev-vdW-DF2": -2.4, "RPBE": -1.43}], "agreement": {"margin": 0.03, "all methods but RPBE": {"on_each_member's_sign": {"agree": 2, "disagree": 0}, "on_each_pair's_order": {"agree": 0, "disagree": 0, "too_close_to_tell": 1}}, "all methods": {"on_each_member's_sign": {"agree": 2, "disagree": 0}, "on_each_pair's_order": {"agree": 0, "disagree": 1}}, "HSE06-D3(BJ) against r²SCAN+rVV10": {"on_each_member's_sign": {"agree": 2, "disagree": 0}, "on_each_pair's_order": {"agree": 1, "disagree": 0}, "mean_difference": -0.125, "mean_absolute_difference_as_percent_of_the_mean_size": 4.6, "mean_absolute_difference_in_changes_between_members_as_percent_of_their_mean_size": 175.0}, "rev-vdW-DF2 against r²SCAN+rVV10": {"on_each_member's_sign": {"agree": 2, "disagree": 0}, "on_each_pair's_order": {"agree": 0, "disagree": 0, "too_close_to_tell": 1}, "mean_difference": 0.35, "mean_absolute_difference_as_percent_of_the_mean_size": 12.8, "mean_absolute_difference_in_changes_between_members_as_percent_of_their_mean_size": 150.0}, "RPBE against r²SCAN+rVV10": {"on_each_member's_sign": {"agree": 2, "disagree": 0}, "on_each_pair's_order": {"agree": 0, "disagree": 1}, "mean_difference": 1.39, "mean_absolute_difference_as_percent_of_the_mean_size": 50.5, "mean_absolute_difference_in_changes_between_members_as_percent_of_their_mean_size": 475.0}}}]}